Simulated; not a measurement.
{"formula": "V2ICl5", "space_group": "P1", "property": "orbital make-up of the electronic states", "method": {"name": "r²SCAN+U+rVV10 (U = 1 eV on V), with Löwdin's projections of the states", "program": "our DFT code", "known_error": "In our tests on eleven compounds of Cr to Ni, VASP's U, which acts on other orbitals than our DFT code's, gave the d states 1 to 9 points more of the valence edge, in one made the lowest empty state another band's, and moved the d states' centre up by up to 0.4 eV and the anion's p down by up to 0.6 in the five where those were compared, while another choice of orbitals often changes a share by 10 to 60% of itself."}, "notes": ["Our DFT code projects the states on free atoms' orbitals, made orthogonal by Löwdin's method, and our own script averages over energy, so counts and shares are approximate.", "A shell's centre is the mean energy of the middle 80% of its filled states, over all its element's atoms, and its marks are the means around their 10% and 90% points. Its count includes its share of the bonds, so a formally empty shell has one too.", "Energies are from the valence-band top, and states are counted down to −17 eV. A shell may have gaps between its marks, so its centre is a mean and needn't be a level. Weight in a distant band can pull a mark far out, and the centre too.", "The U lowers the filled states of the shell that it acts on and raises the empty ones, so these figures depend on its size.", "The shares of the highest filled and the lowest empty state are means over any states that are degenerate with them. Those within 0.3 eV can differ, since a flatter band nearby can outweigh that state.", "The rest of the states lies in shells that aren't named, such as most elements' outer s, or in no orbital, as between the atoms. Most metals' empty p shells aren't projected on, so their neighbours' counts and shares take in part of that weight.", "These states are calculated without spin–orbit coupling, which would split I 5p.", "The remaining notes are on the crystal's structure and ground state.", "In our tests on five chlorides and bromides, the gap in r²SCAN with a U was up to 1.5 eV too narrow.", "With spin–orbit coupling a gap in r²SCAN+U+rVV10 is usually too narrow, so it needn't be nearer the real one than the gap without.", "r²SCAN+U+rVV10 can choose the wrong magnetic order, or give one to a crystal that really has none.", "With a U, an order of the d orbitals can distort a crystal far more than it really does."], "caution": "The crystal's structure or ground state is in some doubt; see the notes after the results.", "values": {"filled_shells": {"V 3d": {"electrons_per_atom": 3.5, "centre_eV": -1.98, "lower_mark_eV": -5.0, "upper_mark_eV": -0.2}, "I 5p": {"electrons_per_atom": 5.2, "centre_eV": -1.19, "lower_mark_eV": -3.3, "upper_mark_eV": -0.1}, "Cl 3p": {"electrons_per_atom": 5.4, "centre_eV": -2.83, "lower_mark_eV": -4.2, "upper_mark_eV": -1.1}}, "shares_within_0.3_eV_of_the_valence_band_top_percent": {"I 5p": 43, "V 3d": 37, "Cl 3p": 19, "the rest": 1}, "shares_within_0.3_eV_of_the_conduction_band_bottom_percent": {"V 3d": 86, "Cl 3p": 10, "I 5p": 3, "the rest": 1}, "shares_of_the_highest_filled_state_percent": {"I 5p": 51, "V 3d": 30, "Cl 3p": 18, "the rest": 1}, "shares_of_the_lowest_empty_state_percent": {"V 3d": 85, "Cl 3p": 9, "I 5p": 5, "the rest": 1}}, "structure": {"cell": {"a": 6.017, "b": 6.297, "c": 6.302, "alpha": 63.1, "beta": 86.11, "gamma": 87.14}, "sites": [["V", "1a", 0, 0, 0], ["V", "1a", 0.4933, 0.0005, 0.0005], ["I", "1a", 0.7432, 0.3444, 0.6555], ["Cl", "1a", 0.2211, 0.2865, 0.0218], ["Cl", "1a", 0.2512, 0.7118, 0.2876], ["Cl", "1a", 0.2664, 0.9808, 0.7135], ["Cl", "1a", 0.7257, 0.0143, 0.2856], ["Cl", "1a", 0.7712, 0.7146, 0.9852]], "relaxed_in": "r²SCAN+U+rVV10 (U = 1 eV on V)", "starting_structure": "a calculated one from the Open Quantum Materials Database"}, "ground_state": {"method": "r²SCAN+U+rVV10", "program": "our DFT code", "energy_above_hull_meV_per_atom": 60, "magnetic_order": "antiferromagnetic"}, "notes_on_the_results": {"notes": ["The remaining notes are on the crystal's structure and ground state.", "The crystal's relaxation began in space group Amm2 with 8 atoms in the primitive cell, and didn't keep that symmetry.", "The electrons with a U may settle in several states, and this is the lowest that a search found in this cell."]}, "run_times": {"this_property": ["Our DFT code, r²SCAN+U+rVV10 single point with density of states (16 atoms, 48 k-points, 405-point k-mesh for the density of states, spin-polarised): 3.5 min on 16 vCPUs (Intel Xeon)."]}}